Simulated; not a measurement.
{"formula": "MgZr2Rh2", "space_group": "Immm", "property": "Bader charges", "method": {"name": "r²SCAN, with Bader's analysis of the density", "program": "our DFT code", "known_error": "In our tests on over 100 crystals, our DFT code's and VASP's mean charges of an element differed by 0.01 e in the median, and by about 0.3 e at most, in perchlorates, where our DFT code's match a calculation with all the electrons."}, "notes": ["A Bader charge is not an oxidation state: in a salt it's usually smaller, and in an alloy it also counts how the atoms share the space.", "Our own script averages the atoms' charges, and gives any maximum of the density on a bond between two like atoms of a non-metal or metalloid to those atoms.", "Electrons between the atoms, as in an electride, count as an atom's unless the density has a maximum there."], "values": {"mean_charges_e": {"Mg": 1.5, "Zr": 1.41, "Rh": -2.16}, "mean_basin_volumes_Å3": {"Mg": 6.0, "Zr": 15.8, "Rh": 27.1}}, "structure": {"cell": {"a": 4.367, "b": 5.658, "c": 7.433}, "sites": [["Mg", "2a", 0, 0, 0], ["Zr", "4j", 0.5, 0, 0.2989], ["Rh", "4h", 0, 0.2337, 0.5]], "relaxed_in": "r²SCAN", "starting_structure": "a calculated one from the Alexandria database"}, "ground_state": {"method": "r²SCAN", "program": "our DFT code", "energy_above_hull_meV_per_atom": 52, "magnetic_order": "none"}, "run_times": {"this_property": ["Our DFT code, r²SCAN single point with Bader charges (5 atoms, 1,152 k-points): 28 s on 4 vCPUs (Intel Xeon)."]}}